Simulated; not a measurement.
{"formula": "C12H8AgAsF6N4S", "space_group": "P-1", "property": "electric field gradients and quadrupole couplings", "method": {"name": "r²SCAN+rVV10", "program": "dft", "known_error": "In our tests on 74 crystals, 83 quadrupole couplings of various elements lay typically 10% from the measured ones, and within 25% four times in five, though small ones can be far off."}, "notes": ["The gradients are for atoms at rest. Vzz is the tensor's principal value of largest size. A coupling is the size of eQVzz/h, for the isotope's tabulated quadrupole moment Q (Stone, IAEA, INDC(NDS)-0833, 2021). A site's number counts its element's sites in the structure's order.", "Our tests had no ²H, and no ¹⁴N in a molecule. Where water or a CH₃, NH₃ or NH₄ group turns, a measured coupling is an average, and can be far smaller.", "The remaining notes are on the crystal's structure and ground state.", "r²SCAN+rVV10 puts Cu's and Ag's filled d levels too high, so such a compound's gap is typically 0.6 to 1.1 eV too narrow, and can close."], "caution": "Some of these results are doubtful; see the notes after them.", "structure": {"cell": {"a": 8.319, "b": 8.303, "c": 10.779, "alpha": 87.02, "beta": 78.41, "gamma": 80.74}, "sites": [["Ag", "2i", 0.2294, 0.0443, 0.0727], ["C", "2i", 0.0071, 0.2375, 0.5041], ["C", "2i", 0.0592, 0.0491, 0.6716], ["C", "2i", 0.0671, 0.4248, 0.7977], ["C", "2i", 0.0877, 0.737, -0.0018], ["C", "2i", 0.1025, 0.5312, 0.1604], ["C", "2i", 0.1193, 0.1306, 0.56], ["C", "2i", 0.1527, 0.3015, 0.8627], ["C", "2i", 0.1597, 0.7395, 0.4384], ["C", "2i", 0.1814, 0.6124, 0.0556], ["C", "2i", 0.2084, 0.8257, 0.3264], ["C", "2i", 0.3324, 0.257, 0.8296], ["C", "2i", 0.38, 0.8027, 0.257], ["As", "2i", 0.4975, 0.7396, 0.7128], ["N", "2i", 0.0758, 0.2195, 0.9624], ["N", "2i", 0.1006, 0.9313, 0.2725], ["N", "2i", 0.4197, 0.1908, 0.9135], ["N", "2i", 0.418, 0.8435, 0.136], ["H", "2i", 0.0499, 0.3015, 0.4165], ["H", "2i", 0.1431, 0.9631, 0.717], ["H", "2i", 0.1347, 0.4883, 0.719], ["H", "2i", 0.1454, 0.8042, 0.9172], ["H", "2i", 0.1723, 0.4337, 0.2072], ["H", "2i", 0.2502, 0.1078, 0.518], ["H", "2i", 0.2505, 0.6556, 0.4784], ["H", "2i", 0.3133, 0.5819, 0.019], ["S", "2i", 0.4499, 0.2808, 0.6815], ["F", "2i", 0.3132, 0.6742, 0.6982], ["F", "2i", 0.3186, 0.194, 0.272], ["F", "2i", 0.3863, 0.8783, 0.8265], ["F", "2i", 0.3888, 0.397, 0.4013], ["F", "2i", 0.4705, 0.8867, 0.5952], ["F", "2i", 0.4777, 0.4081, 0.1692]], "relaxed_in": "r²SCAN+rVV10", "starting_structure": "a measured one from the Crystallography Open Database"}, "values": {"sites": {"Ag": {"Vzz_1e21_V_per_m2": 16.9, "asymmetry": 0.7}, "C1": {"Vzz_1e21_V_per_m2": 3.8, "asymmetry": 0.06}, "C2": {"Vzz_1e21_V_per_m2": 3.21, "asymmetry": 0.71}, "C3": {"Vzz_1e21_V_per_m2": 2.96, "asymmetry": 0.21}, "C4": {"Vzz_1e21_V_per_m2": 3.21, "asymmetry": 0.81}, "C5": {"Vzz_1e21_V_per_m2": 4.0, "asymmetry": 0.06}, "C6": {"Vzz_1e21_V_per_m2": 3.38, "asymmetry": 0.08}, "C7": {"Vzz_1e21_V_per_m2": -1.92, "asymmetry": 0.96}, "C8": {"Vzz_1e21_V_per_m2": 3.09, "asymmetry": 0.18}, "C9": {"Vzz_1e21_V_per_m2": 3.43, "asymmetry": 0.09}, "C10": {"Vzz_1e21_V_per_m2": 1.92, "asymmetry": 0.94}, "C11": {"Vzz_1e21_V_per_m2": -2.13, "asymmetry": 0.14}, "C12": {"Vzz_1e21_V_per_m2": -2.19, "asymmetry": 0.08}, "As": {"Vzz_1e21_V_per_m2": 1.05, "asymmetry": 0.81, "Vzz_axis": "towards a neighbouring F", "isotope": "75As", "quadrupole_coupling_size_MHz": 7.86, "highest_NQR_line_MHz": 4.34}, "N1": {"Vzz_1e21_V_per_m2": -6.95, "asymmetry": 0.11, "isotope": "14N", "quadrupole_coupling_size_MHz": 3.43, "highest_NQR_line_MHz": 2.67}, "N2": {"Vzz_1e21_V_per_m2": -8.11, "asymmetry": 0.18, "isotope": "14N", "quadrupole_coupling_size_MHz": 4.01, "highest_NQR_line_MHz": 3.19}, "N3": {"Vzz_1e21_V_per_m2": -8.6, "asymmetry": 0.44, "isotope": "14N", "quadrupole_coupling_size_MHz": 4.25, "highest_NQR_line_MHz": 3.66}, "N4": {"Vzz_1e21_V_per_m2": -7.79, "asymmetry": 0.55, "isotope": "14N", "quadrupole_coupling_size_MHz": 3.85, "highest_NQR_line_MHz": 3.42}, "H1": {"Vzz_1e21_V_per_m2": 2.88, "asymmetry": 0.04, "isotope": "2H", "quadrupole_coupling_size_MHz": 0.199, "highest_NQR_line_MHz": 0.151}, "H2": {"Vzz_1e21_V_per_m2": 2.78, "asymmetry": 0.07, "isotope": "2H", "quadrupole_coupling_size_MHz": 0.192, "highest_NQR_line_MHz": 0.148}, "H3": {"Vzz_1e21_V_per_m2": 2.84, "asymmetry": 0.08, "isotope": "2H", "quadrupole_coupling_size_MHz": 0.196, "highest_NQR_line_MHz": 0.151}, "H4": {"Vzz_1e21_V_per_m2": 2.79, "asymmetry": 0.07, "isotope": "2H", "quadrupole_coupling_size_MHz": 0.193, "highest_NQR_line_MHz": 0.148}, "H5": {"Vzz_1e21_V_per_m2": 2.81, "asymmetry": 0.04, "isotope": "2H", "quadrupole_coupling_size_MHz": 0.194, "highest_NQR_line_MHz": 0.147}, "H6": {"Vzz_1e21_V_per_m2": 2.8, "asymmetry": 0.04, "isotope": "2H", "quadrupole_coupling_size_MHz": 0.193, "highest_NQR_line_MHz": 0.147}, "H7": {"Vzz_1e21_V_per_m2": 2.82, "asymmetry": 0.09, "isotope": "2H", "quadrupole_coupling_size_MHz": 0.195, "highest_NQR_line_MHz": 0.15}, "H8": {"Vzz_1e21_V_per_m2": 2.83, "asymmetry": 0.04, "isotope": "2H", "quadrupole_coupling_size_MHz": 0.196, "highest_NQR_line_MHz": 0.149}, "S": {"Vzz_1e21_V_per_m2": 15.0, "asymmetry": 0.43, "isotope": "33S", "quadrupole_coupling_size_MHz": 25.2, "highest_NQR_line_MHz": 13.0}, "F1": {"Vzz_1e21_V_per_m2": 19.2, "asymmetry": 0.03}, "F2": {"Vzz_1e21_V_per_m2": 19.0, "asymmetry": 0.0}, "F3": {"Vzz_1e21_V_per_m2": 19.3, "asymmetry": 0.02}, "F4": {"Vzz_1e21_V_per_m2": 19.5, "asymmetry": 0.02}, "F5": {"Vzz_1e21_V_per_m2": 19.4, "asymmetry": 0.02}, "F6": {"Vzz_1e21_V_per_m2": 19.7, "asymmetry": 0.01}}}, "ground_state": {"method": "r²SCAN+rVV10", "program": "dft", "energy_above_hull_meV_per_atom": 248, "magnetic_order": "none"}, "notes_on_the_results": {"notes": ["By Löwdin's projections, As's p orbital along the axis of Vzz holds 0.56 electrons, and the two across it 0.56 each on average. These counts move charge from anions to cations, so they compare only between sites with like neighbours, and to about 0.03 electron. In our tests an imbalance of under 0.2 electron followed the gradient poorly.", "Where the asymmetry is near 1, Vzz's sign and axis say little.", "The remaining notes are on the crystal's structure and ground state.", "Its volume ends 8% smaller than in the measured structure from which it began. The calculation leaves out thermal and zero-point expansion."]}, "run_times": {"this_property": ["r²SCAN+rVV10 single point with electric field gradients (66 atoms, 60 k-points): 59 s on 16 vCPUs (Intel Xeon).", "r²SCAN+rVV10 single point (66 atoms, 60 k-points): 94 s on 16 vCPUs (Intel Xeon).", "Together these used 41 vCPU-minutes."]}}